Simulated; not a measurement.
{"material": "amorphous AlSmO₃ on GaN", "family": "amorphous insulators on GaN and silicon carbide", "design": {"channel": "GaN", "host": "Al", "guest": "Sm", "share": 0.5, "nitrogen": 0}, "what": "one periodic stack of amorphous AlSmO₃ and GaN(0001), with two interfaces", "formula": "Al23Ga120Sm23H18N120O78", "method": "Quenched from the melt with the learned potential PET-MAD, and partly relaxed in r²SCAN (our DFT code) with the channel's inner planes held. The barriers use this stack's line-up, HSE06 edges for the channel, and dielectric-dependent PBE0 edges for the vibrating glass. The channel is two mirrored halves, whose backs are capped with hydrogen and face each other across a gap.", "check_against_measurements": {"summary": "Barriers for holes were compared with 18 photoemission values from three groups, mostly of simple oxides on GaN. A change of insulator within one group's values was 0.63 eV off, against 1.03 eV for predicting no change, but among the metal oxides alone it was hardly better than predicting no change. Barriers for electrons failed the same check (1.6 eV off, no better than no change), and oxynitrides, the interface's own dipole and the other properties are unchecked.", "properties": {"barrier for holes": {"bar": "missed, with an error in a change of 0.63 eV, where 0.5 was allowed and predicting no change gives 1.03", "least_change_taken_as_resolved": "0.65 eV"}}, "failed": {"barrier for electrons": "an error in a change of 1.63 eV, against a bar of 0.50 and 1.60 for predicting no change"}}, "known_limit": "Against 12 measured cases on GaN and SiC, ten of this method's conduction edges were within about 0.8 eV, as often high as low. MgO's was about 3 eV too low, and that of an oxide of Al and Ti 1.5 eV too high. So a change in the barrier for electrons between insulators was no better than predicting none. Where our DFT code holds a lanthanide's 4f shell in the core, it uses pslibrary's PAW files with an added f projector. That projector was set by agreement with VASP, so a repeat in VASP isn't wholly independent.", "caveats": ["The learned potential treated Sm as Y. DFT has Sm with its 4f shell in the core, so the edges leave out any 4f levels.", "By our own rule, a cell is partly crystallised if its cations' strongest Bragg peak is over half a perfect crystal's. Glassy ones have 0.15 to 0.4 of it, and some lie between.", "The hybrid's gaps of these glasses can miss those of real films by about 2 eV either way. Silica's is 9.9 eV against a measured 8.9 (Afanas'ev and Stesmans, 2000), and MgO's barriers on GaN are 2.3 eV for holes and 0.1 for electrons, against a measured 1.2 and 2.8 (Supardan and colleagues, 2019)."], "against_photoemission": "This very pair wasn't compared. In the check's Al₂O₃ on GaN, the insulator's conduction edge over the channel's valence edge is 0.13 eV above the median of 3 series of measurements (whose values span 0.8 eV), and the barrier for holes is within 0.1 eV of the median of 2 series of measurements (whose values span 0.8 eV). In the check's Al₀.₆₄Ti₀.₃₆O₁.₆₈ on GaN, the insulator's conduction edge over the channel's valence edge is 1.55 eV above one group's measured value, and the barrier for holes is 0.66 eV above one group's measured value. This design may miss by another amount.", "quench_ps": 13.8, "partly_crystallised": false, "strongest_bragg_peak_of_the_cations": 0.201, "barriers_ev": {"electrons": 2.02, "holes": 1.054}, "r2scan_gap_at_one_k_point_ev": 2.363, "largest_force_left_ev_angstrom": 0.559, "structure_from_learned_potential": {"lattice_angstrom": [[9.567, 5.524, 0.0], [-9.567, 5.524, 0.0], [0.0, 0.0, 46.742]], "sites_fractional": [["Ga", 0.0001, 0.5069, 0.598], ["Ga", 0.1726, 0.8356, 0.5999], ["Ga", 0.0026, 0.0027, 0.6048], ["Ga", 0.1637, 0.3405, 0.6003], ["Ga", 0.3424, 0.6708, 0.6], ["Ga", 0.3329, 0.1711, 0.601], ["Ga", 0.5058, 0.5009, 0.5999], ["Ga", 0.6748, 0.8389, 0.599], ["Ga", 0.5004, 0.0046, 0.5985], ["Ga", 0.6699, 0.3317, 0.6], ["Ga", 0.8331, 0.6684, 0.6016], ["Ga", 0.8338, 0.1652, 0.5991], ["N", 0.1738, 0.6686, 0.5864], ["N", 0.3333, 0.0059, 0.5864], ["N", 0.165, 0.1717, 0.5884], ["N", 0.3374, 0.5012, 0.5874], ["N", 0.5037, 0.8369, 0.586], ["N", 0.5017, 0.3321, 0.5865], ["N", 0.6683, 0.6688, 0.5865], ["N", 0.8421, 0.0035, 0.5862], ["N", 0.6691, 0.1674, 0.5856], ["N", 0.8321, 0.5032, 0.5861], ["N", 0.0022, 0.8355, 0.5885], ["N", 0.9985, 0.3378, 0.5857], ["Ga", 0.1679, 0.6671, 0.5445], ["Ga", 0.3332, 0.0011, 0.5446], ["Ga", 0.1656, 0.1665, 0.5458], ["Ga", 0.3339, 0.4999, 0.5449], ["Ga", 0.5005, 0.8336, 0.5444], ["Ga", 0.5, 0.3326, 0.5448], ["Ga", 0.6671, 0.6668, 0.5447], ["Ga", 0.8355, 0.0006, 0.5448], ["Ga", 0.6673, 0.1671, 0.5442], ["Ga", 0.8326, 0.5005, 0.5445], ["Ga", 0.9997, 0.834, 0.5458], ["Ga", 0.9998, 0.3337, 0.5443], ["N", 0.0, 0.5, 0.531], ["N", 0.1667, 0.8333, 0.531], ["N", 0.0, 0.0, 0.531], ["N", 0.1667, 0.3333, 0.531], ["N", 0.3333, 0.6667, 0.531], ["N", 0.3333, 0.1667, 0.531], ["N", 0.5, 0.5, 0.531], ["N", 0.6667, 0.8333, 0.531], ["N", 0.5, 0.0, 0.531], ["N", 0.6667, 0.3333, 0.531], ["N", 0.8333, 0.6667, 0.531], ["N", 0.8333, 0.1667, 0.531], ["Ga", 0.0, 0.5, 0.4891], ["Ga", 0.1667, 0.8333, 0.4891], ["Ga", 0.0, 0.0, 0.4891], ["Ga", 0.1667, 0.3333, 0.4891], ["Ga", 0.3333, 0.6667, 0.4891], ["Ga", 0.3333, 0.1667, 0.4891], ["Ga", 0.5, 0.5, 0.4891], ["Ga", 0.6667, 0.8333, 0.4891], ["Ga", 0.5, 0.0, 0.4891], ["Ga", 0.6667, 0.3333, 0.4891], ["Ga", 0.8333, 0.6667, 0.4891], ["Ga", 0.8333, 0.1667, 0.4891], ["N", 0.1667, 0.6667, 0.4754], ["N", 0.3333, 1.0, 0.4754], ["N", 0.1667, 0.1667, 0.4754], ["N", 0.3333, 0.5, 0.4754], ["N", 0.5, 0.8333, 0.4754], ["N", 0.5, 0.3333, 0.4754], ["N", 0.6667, 0.6667, 0.4754], ["N", 0.8333, 1.0, 0.4754], ["N", 0.6667, 0.1667, 0.4754], ["N", 0.8333, 0.5, 0.4754], ["N", 0.0, 0.8333, 0.4754], ["N", 1.0, 0.3333, 0.4754], ["Ga", 0.1667, 0.6667, 0.4336], ["Ga", 0.3333, 1.0, 0.4336], ["Ga", 0.1667, 0.1667, 0.4336], ["Ga", 0.3333, 0.5, 0.4336], ["Ga", 0.5, 0.8333, 0.4336], ["Ga", 0.5, 0.3333, 0.4336], ["Ga", 0.6667, 0.6667, 0.4336], ["Ga", 0.8333, 1.0, 0.4336], ["Ga", 0.6667, 0.1667, 0.4336], ["Ga", 0.8333, 0.5, 0.4336], ["Ga", 0.0, 0.8333, 0.4336], ["Ga", 1.0, 0.3333, 0.4336], ["N", 0.0, 0.5, 0.4199], ["N", 0.1667, 0.8333, 0.4199], ["N", 0.0, 0.0, 0.4199], ["N", 0.1667, 0.3333, 0.4199], ["N", 0.3333, 0.6667, 0.4199], ["N", 0.3333, 0.1667, 0.4199], ["N", 0.5, 0.5, 0.4199], ["N", 0.6667, 0.8333, 0.4199], ["N", 0.5, 0.0, 0.4199], ["N", 0.6667, 0.3333, 0.4199], ["N", 0.8333, 0.6667, 0.4199], ["N", 0.8333, 0.1667, 0.4199], ["Ga", 0.0, 0.5, 0.378], ["Ga", 0.1667, 0.8333, 0.378], ["Ga", 0.0, 0.0, 0.378], ["Ga", 0.1667, 0.3333, 0.378], ["Ga", 0.3333, 0.6667, 0.378], ["Ga", 0.3333, 0.1667, 0.378], ["Ga", 0.5, 0.5, 0.378], ["Ga", 0.6667, 0.8333, 0.378], ["Ga", 0.5, 0.0, 0.378], ["Ga", 0.6667, 0.3333, 0.378], ["Ga", 0.8333, 0.6667, 0.378], ["Ga", 0.8333, 0.1667, 0.378], ["N", 0.1667, 0.6667, 0.3643], ["N", 0.3333, 1.0, 0.3643], ["N", 0.1667, 0.1667, 0.3643], ["N", 0.3333, 0.5, 0.3643], ["N", 0.5, 0.8333, 0.3643], ["N", 0.5, 0.3333, 0.3643], ["N", 0.6667, 0.6667, 0.3643], ["N", 0.8333, 1.0, 0.3643], ["N", 0.6667, 0.1667, 0.3643], ["N", 0.8333, 0.5, 0.3643], ["N", 0.0, 0.8333, 0.3643], ["N", 1.0, 0.3333, 0.3643], ["H", 0.3333, 1.0, 0.3425], ["H", 0.1667, 0.1667, 0.3425], ["H", 0.3333, 0.5, 0.3425], ["H", 0.5, 0.8333, 0.3425], ["H", 0.6667, 0.6667, 0.3425], ["H", 0.6667, 0.1667, 0.3425], ["H", 0.8333, 0.5, 0.3425], ["H", 0.0, 0.8333, 0.3425], ["H", 1.0, 0.3333, 0.3425], ["Ga", 0.9996, 0.4986, 0.9956], ["Ga", 0.1646, 0.8305, 0.0071], ["Ga", 0.0017, 0.0017, 0.001], ["Ga", 0.1652, 0.3328, 0.0002], ["Ga", 0.3334, 0.6665, 0.0021], ["Ga", 0.3347, 0.172, 0.9982], ["Ga", 0.4988, 0.5041, 0.9984], ["Ga", 0.6737, 0.8363, 0.0009], ["Ga", 0.5006, 0.9972, 0.0067], ["Ga", 0.6656, 0.329, 0.9965], ["Ga", 0.8283, 0.6563, 0.9979], ["Ga", 0.8334, 0.166, 0.0015], ["N", 0.1639, 0.6638, 0.0141], ["N", 0.3331, 0.9997, 0.0135], ["N", 0.1686, 0.1672, 0.0141], ["N", 0.3311, 0.4978, 0.0143], ["N", 0.5033, 0.8332, 0.0152], ["N", 0.5036, 0.3376, 0.0119], ["N", 0.668, 0.6657, 0.0136], ["N", 0.8358, 0.0017, 0.0151], ["N", 0.6653, 0.1647, 0.0142], ["N", 0.8329, 0.4935, 0.0122], ["N", 0.9969, 0.8302, 0.013], ["N", 0.9988, 0.3353, 0.0136], ["Ga", 0.1653, 0.6636, 0.0562], ["Ga", 0.3335, 0.0018, 0.0568], ["Ga", 0.1672, 0.1674, 0.0555], ["Ga", 0.3335, 0.4985, 0.0556], ["Ga", 0.501, 0.8322, 0.0569], ["Ga", 0.5017, 0.3351, 0.0542], ["Ga", 0.6666, 0.6656, 0.0551], ["Ga", 0.8334, 0.0003, 0.0562], ["Ga", 0.6685, 0.1689, 0.0562], ["Ga", 0.8336, 0.4988, 0.0541], ["Ga", 0.9969, 0.8324, 0.056], ["Ga", 0.0006, 0.3347, 0.0551], ["N", 0.0, 0.5, 0.0693], ["N", 0.1667, 0.8333, 0.0693], ["N", 0.0, 0.0, 0.0693], ["N", 0.1667, 0.3333, 0.0693], ["N", 0.3333, 0.6667, 0.0693], ["N", 0.3333, 0.1667, 0.0693], ["N", 0.5, 0.5, 0.0693], ["N", 0.6667, 0.8333, 0.0693], ["N", 0.5, 0.0, 0.0693], ["N", 0.6667, 0.3333, 0.0693], ["N", 0.8333, 0.6667, 0.0693], ["N", 0.8333, 0.1667, 0.0693], ["Ga", 0.0, 0.5, 0.1111], ["Ga", 0.1667, 0.8333, 0.1111], ["Ga", 0.0, 0.0, 0.1111], ["Ga", 0.1667, 0.3333, 0.1111], ["Ga", 0.3333, 0.6667, 0.1111], ["Ga", 0.3333, 0.1667, 0.1111], ["Ga", 0.5, 0.5, 0.1111], ["Ga", 0.6667, 0.8333, 0.1111], ["Ga", 0.5, 0.0, 0.1111], ["Ga", 0.6667, 0.3333, 0.1111], ["Ga", 0.8333, 0.6667, 0.1111], ["Ga", 0.8333, 0.1667, 0.1111], ["N", 0.1667, 0.6667, 0.1248], ["N", 0.3333, 1.0, 0.1248], ["N", 0.1667, 0.1667, 0.1248], ["N", 0.3333, 0.5, 0.1248], ["N", 0.5, 0.8333, 0.1248], ["N", 0.5, 0.3333, 0.1248], ["N", 0.6667, 0.6667, 0.1248], ["N", 0.8333, 1.0, 0.1248], ["N", 0.6667, 0.1667, 0.1248], ["N", 0.8333, 0.5, 0.1248], ["N", 0.0, 0.8333, 0.1248], ["N", 1.0, 0.3333, 0.1248], ["Ga", 0.1667, 0.6667, 0.1667], ["Ga", 0.3333, 1.0, 0.1667], ["Ga", 0.1667, 0.1667, 0.1667], ["Ga", 0.3333, 0.5, 0.1667], ["Ga", 0.5, 0.8333, 0.1667], ["Ga", 0.5, 0.3333, 0.1667], ["Ga", 0.6667, 0.6667, 0.1667], ["Ga", 0.8333, 1.0, 0.1667], ["Ga", 0.6667, 0.1667, 0.1667], ["Ga", 0.8333, 0.5, 0.1667], ["Ga", 0.0, 0.8333, 0.1667], ["Ga", 1.0, 0.3333, 0.1667], ["N", 0.0, 0.5, 0.1804], ["N", 0.1667, 0.8333, 0.1804], ["N", 0.0, 0.0, 0.1804], ["N", 0.1667, 0.3333, 0.1804], ["N", 0.3333, 0.6667, 0.1804], ["N", 0.3333, 0.1667, 0.1804], ["N", 0.5, 0.5, 0.1804], ["N", 0.6667, 0.8333, 0.1804], ["N", 0.5, 0.0, 0.1804], ["N", 0.6667, 0.3333, 0.1804], ["N", 0.8333, 0.6667, 0.1804], ["N", 0.8333, 0.1667, 0.1804], ["Ga", 0.0, 0.5, 0.2223], ["Ga", 0.1667, 0.8333, 0.2223], ["Ga", 0.0, 0.0, 0.2223], ["Ga", 0.1667, 0.3333, 0.2223], ["Ga", 0.3333, 0.6667, 0.2223], ["Ga", 0.3333, 0.1667, 0.2223], ["Ga", 0.5, 0.5, 0.2223], ["Ga", 0.6667, 0.8333, 0.2223], ["Ga", 0.5, 0.0, 0.2223], ["Ga", 0.6667, 0.3333, 0.2223], ["Ga", 0.8333, 0.6667, 0.2223], ["Ga", 0.8333, 0.1667, 0.2223], ["N", 0.1667, 0.6667, 0.2359], ["N", 0.3333, 1.0, 0.2359], ["N", 0.1667, 0.1667, 0.2359], ["N", 0.3333, 0.5, 0.2359], ["N", 0.5, 0.8333, 0.2359], ["N", 0.5, 0.3333, 0.2359], ["N", 0.6667, 0.6667, 0.2359], ["N", 0.8333, 1.0, 0.2359], ["N", 0.6667, 0.1667, 0.2359], ["N", 0.8333, 0.5, 0.2359], ["N", 0.0, 0.8333, 0.2359], ["N", 1.0, 0.3333, 0.2359], ["H", 0.3333, 1.0, 0.2578], ["H", 0.1667, 0.1667, 0.2578], ["H", 0.3333, 0.5, 0.2578], ["H", 0.5, 0.8333, 0.2578], ["H", 0.6667, 0.6667, 0.2578], ["H", 0.6667, 0.1667, 0.2578], ["H", 0.8333, 0.5, 0.2578], ["H", 0.0, 0.8333, 0.2578], ["H", 1.0, 0.3333, 0.2578], ["O", 0.1933, 0.8249, 0.6384], ["Sm", 0.034, 0.476, 0.7218], ["Sm", 0.611, 0.7354, 0.8694], ["O", 0.7317, 0.9129, 0.7865], ["O", 0.0291, 0.5182, 0.957], ["Sm", 0.2967, 0.4123, 0.8541], ["Al", 0.2633, 0.3101, 0.7149], ["O", 0.2122, 0.0685, 0.9026], ["O", 0.8145, 0.8178, 0.845], ["O", 0.6729, 0.835, 0.962], ["Al", 0.146, 0.178, 0.895], ["Sm", 0.938, 0.2652, 0.876], ["Sm", 0.367, 0.1131, 0.7394], ["O", 0.7711, 0.0989, 0.8429], ["O", 0.0055, 0.6405, 0.7416], ["Al", 0.3994, 0.3019, 0.8039], ["Al", 0.9711, 0.3519, 0.6517], ["O", 0.6836, 0.8688, 0.6375], ["Al", 0.5136, 0.707, 0.9481], ["O", 0.4467, 0.9166, 0.8291], ["Sm", 0.8601, 0.8156, 0.9344], ["O", 0.3672, 0.0002, 0.6957], ["O", 0.0992, 0.4762, 0.7828], ["O", 0.5025, 0.9953, 0.6375], ["O", 0.004, 0.7677, 0.9097], ["O", 0.993, 0.5159, 0.6383], ["O", 0.1482, 0.3919, 0.6389], ["O", 0.1847, 0.6026, 0.6801], ["O", 0.5212, 0.5085, 0.8686], ["O", 0.5821, 0.3845, 0.809], ["Al", 0.4619, 0.8767, 0.909], ["O", 0.1421, 0.8894, 0.8558], ["O", 0.3176, 0.1759, 0.6413], ["O", 0.0619, 0.4783, 0.8974], ["O", 0.1467, 0.3424, 0.7344], ["O", 0.0864, 0.1861, 0.8606], ["O", 0.4838, 0.5378, 0.9598], ["Sm", 0.4215, 0.8413, 0.7178], ["O", 0.3543, 0.6885, 0.9642], ["Al", 0.9794, 0.1949, 0.7458], ["Al", 0.0294, 0.4922, 0.8167], ["O", 0.032, 0.7581, 0.6808], ["O", 0.667, 0.2865, 0.9589], ["O", 0.9696, 0.7212, 0.794], ["Al", 0.699, 0.1847, 0.747], ["O", 0.5212, 0.3312, 0.6819], ["Sm", 0.8799, 0.0104, 0.8197], ["O", 0.4077, 0.3747, 0.739], ["O", 0.8793, 0.2777, 0.7454], ["O", 0.533, 0.1474, 0.8572], ["Al", 0.8571, 0.713, 0.6766], ["Al", 0.3358, 0.7262, 0.8274], ["O", 0.3357, 0.1367, 0.7883], ["Al", 0.2711, 0.5284, 0.6617], ["Sm", 0.3566, 0.5541, 0.7587], ["Sm", 0.5516, 0.9397, 0.7842], ["O", 0.1525, 0.6689, 0.8251], ["O", 0.5542, 0.0216, 0.9337], ["Al", 0.7125, 0.3544, 0.7947], ["O", 0.5781, 0.9185, 0.8804], ["Al", 0.1595, 0.8914, 0.8936], ["O", 0.3131, 0.4123, 0.6817], ["O", 0.8296, 0.6442, 0.9592], ["Al", 0.6668, 0.4679, 0.6563], ["Sm", 0.5701, 0.149, 0.6751], ["O", 0.8518, 0.4333, 0.8198], ["Al", 0.9915, 0.1616, 0.949], ["Sm", 0.499, 0.47, 0.9157], ["Sm", 0.3296, 0.0483, 0.834], ["Sm", 0.8448, 0.017, 0.6726], ["Al", 0.5952, 0.0324, 0.8532], ["O", 0.7594, 0.5403, 0.689], ["O", 0.3606, 0.2562, 0.841], ["O", 0.0782, 0.378, 0.8328], ["Sm", 0.2008, 0.5118, 0.9325], ["O", 0.0073, 0.0, 0.6447], ["O", 0.5937, 0.9406, 0.6835], ["O", 0.5931, 0.2274, 0.7256], ["O", 0.2705, 0.3623, 0.9022], ["Sm", 0.182, 0.9869, 0.6704], ["O", 0.3895, 0.6823, 0.6412], ["Al", 0.5319, 0.8609, 0.65], ["O", 0.6252, 0.0024, 0.7406], ["O", 0.6489, 0.1784, 0.784], ["Sm", 0.1734, 0.722, 0.7725], ["O", 0.6638, 0.6979, 0.9125], ["O", 0.8247, 0.5387, 0.8729], ["O", 0.3396, 0.1653, 0.9606], ["O", 0.3029, 0.393, 0.7994], ["O", 0.5164, 0.7165, 0.7342], ["O", 0.9868, 0.0094, 0.9621], ["O", 0.5147, 0.4749, 0.6393], ["O", 0.5549, 0.324, 0.905], ["Sm", 0.8989, 0.5168, 0.9166], ["O", 0.4285, 0.7021, 0.9151], ["Al", 0.3938, 0.3335, 0.6606], ["O", 0.317, 0.8984, 0.904], ["Sm", 0.9398, 0.7085, 0.8416], ["O", 0.3498, 0.9189, 0.7563], ["O", 0.9109, 0.0591, 0.7216], ["O", 0.7585, 0.4479, 0.7629], ["O", 0.3912, 0.6426, 0.85], ["O", 0.8052, 0.8222, 0.6912], ["Al", 0.1209, 0.3388, 0.7977], ["Al", 0.0986, 0.6731, 0.6592], ["Al", 0.7161, 0.1803, 0.9395], ["O", 0.9298, 0.3247, 0.687], ["O", 0.797, 0.271, 0.9084], ["O", 0.2245, 0.1404, 0.707], ["O", 0.8373, 0.1589, 0.9615], ["O", 0.8573, 0.1839, 0.638], ["O", 0.1372, 0.3189, 0.961], ["Al", 0.8728, 0.6333, 0.7634], ["O", 0.2472, 0.641, 0.7369], ["O", 0.7538, 0.6699, 0.7472], ["Sm", 0.6159, 0.3762, 0.8591], ["O", 0.8011, 0.6398, 0.6405], ["Sm", 0.6299, 0.4548, 0.7263], ["Sm", 0.4218, 0.1259, 0.9246], ["Sm", 0.7404, 0.8537, 0.7375], ["O", 0.6725, 0.3268, 0.6395], ["O", 0.0133, 0.1736, 0.7833], ["O", 0.9891, 0.146, 0.9123], ["O", 0.3765, 0.715, 0.7911]]}, "structure_after_r2scan": {"lattice_angstrom": [[9.567, 5.524, 0.0], [-9.567, 5.524, 0.0], [0.0, 0.0, 46.742]], "sites_fractional": [["Ga", 0.998, 0.505, 0.5974], ["Ga", 0.1706, 0.8331, 0.5994], ["Ga", 0.0002, 0.0, 0.6036], ["Ga", 0.1598, 0.3378, 0.6009], ["Ga", 0.3394, 0.6689, 0.6003], ["Ga", 0.331, 0.1714, 0.6006], ["Ga", 0.5038, 0.4997, 0.6002], ["Ga", 0.671, 0.8364, 0.5989], ["Ga", 0.499, 0.0032, 0.5995], ["Ga", 0.6678, 0.3306, 0.5998], ["Ga", 0.8308, 0.6663, 0.6019], ["Ga", 0.8315, 0.1636, 0.5986], ["N", 0.1719, 0.6664, 0.586], ["N", 0.3323, 0.005, 0.5866], ["N", 0.1627, 0.1708, 0.5879], ["N", 0.3344, 0.4991, 0.5878], ["N", 0.5004, 0.8351, 0.5861], ["N", 0.5004, 0.3321, 0.5862], ["N", 0.6666, 0.6671, 0.5865], ["N", 0.8384, 0.0009, 0.586], ["N", 0.6664, 0.1657, 0.5856], ["N", 0.8303, 0.502, 0.5858], ["N", 0.0001, 0.8325, 0.588], ["N", 0.9969, 0.3363, 0.5855], ["Ga", 0.1679, 0.6669, 0.5444], ["Ga", 0.3334, 0.0012, 0.5449], ["Ga", 0.1653, 0.1668, 0.5457], ["Ga", 0.3334, 0.4996, 0.5452], ["Ga", 0.5001, 0.8336, 0.5446], ["Ga", 0.4999, 0.3328, 0.5448], ["Ga", 0.667, 0.6666, 0.5449], ["Ga", 0.8349, 0.0002, 0.5447], ["Ga", 0.6667, 0.1667, 0.5444], ["Ga", 0.8322, 0.5005, 0.5445], ["Ga", 0.9992, 0.8333, 0.5457], ["Ga", 0.9998, 0.3335, 0.5443], ["N", 0.0, 0.5, 0.531], ["N", 0.1667, 0.8333, 0.531], ["N", 0.0, 0.0, 0.531], ["N", 0.1667, 0.3333, 0.531], ["N", 0.3333, 0.6667, 0.531], ["N", 0.3333, 0.1667, 0.531], ["N", 0.5, 0.5, 0.531], ["N", 0.6667, 0.8333, 0.531], ["N", 0.5, 0.0, 0.531], ["N", 0.6667, 0.3333, 0.531], ["N", 0.8333, 0.6667, 0.531], ["N", 0.8333, 0.1667, 0.531], ["Ga", 0.0, 0.5, 0.4891], ["Ga", 0.1667, 0.8333, 0.4891], ["Ga", 0.0, 0.0, 0.4891], ["Ga", 0.1667, 0.3333, 0.4891], ["Ga", 0.3333, 0.6667, 0.4891], ["Ga", 0.3333, 0.1667, 0.4891], ["Ga", 0.5, 0.5, 0.4891], ["Ga", 0.6667, 0.8333, 0.4891], ["Ga", 0.5, 0.0, 0.4891], ["Ga", 0.6667, 0.3333, 0.4891], ["Ga", 0.8333, 0.6667, 0.4891], ["Ga", 0.8333, 0.1667, 0.4891], ["N", 0.1667, 0.6667, 0.4754], ["N", 0.3333, 1.0, 0.4754], ["N", 0.1667, 0.1667, 0.4754], ["N", 0.3333, 0.5, 0.4754], ["N", 0.5, 0.8333, 0.4754], ["N", 0.5, 0.3333, 0.4754], ["N", 0.6667, 0.6667, 0.4754], ["N", 0.8333, 1.0, 0.4754], ["N", 0.6667, 0.1667, 0.4754], ["N", 0.8333, 0.5, 0.4754], ["N", 0.0, 0.8333, 0.4754], ["N", 1.0, 0.3333, 0.4754], ["Ga", 0.1667, 0.6667, 0.4336], ["Ga", 0.3333, 1.0, 0.4336], ["Ga", 0.1667, 0.1667, 0.4336], ["Ga", 0.3333, 0.5, 0.4336], ["Ga", 0.5, 0.8333, 0.4336], ["Ga", 0.5, 0.3333, 0.4336], ["Ga", 0.6667, 0.6667, 0.4336], ["Ga", 0.8333, 1.0, 0.4336], ["Ga", 0.6667, 0.1667, 0.4336], ["Ga", 0.8333, 0.5, 0.4336], ["Ga", 0.0, 0.8333, 0.4336], ["Ga", 1.0, 0.3333, 0.4336], ["N", 0.0, 0.5, 0.4199], ["N", 0.1667, 0.8333, 0.4199], ["N", 0.0, 0.0, 0.4199], ["N", 0.1667, 0.3333, 0.4199], ["N", 0.3333, 0.6667, 0.4199], ["N", 0.3333, 0.1667, 0.4199], ["N", 0.5, 0.5, 0.4199], ["N", 0.6667, 0.8333, 0.4199], ["N", 0.5, 0.0, 0.4199], ["N", 0.6667, 0.3333, 0.4199], ["N", 0.8333, 0.6667, 0.4199], ["N", 0.8333, 0.1667, 0.4199], ["Ga", 0.0, 0.5, 0.378], ["Ga", 0.1667, 0.8333, 0.378], ["Ga", 0.0, 0.0, 0.378], ["Ga", 0.1667, 0.3333, 0.378], ["Ga", 0.3333, 0.6667, 0.378], ["Ga", 0.3333, 0.1667, 0.378], ["Ga", 0.5, 0.5, 0.378], ["Ga", 0.6667, 0.8333, 0.378], ["Ga", 0.5, 0.0, 0.378], ["Ga", 0.6667, 0.3333, 0.378], ["Ga", 0.8333, 0.6667, 0.378], ["Ga", 0.8333, 0.1667, 0.378], ["N", 0.1667, 0.6667, 0.3643], ["N", 0.3333, 1.0, 0.3643], ["N", 0.1667, 0.1667, 0.3643], ["N", 0.3333, 0.5, 0.3643], ["N", 0.5, 0.8333, 0.3643], ["N", 0.5, 0.3333, 0.3643], ["N", 0.6667, 0.6667, 0.3643], ["N", 0.8333, 1.0, 0.3643], ["N", 0.6667, 0.1667, 0.3643], ["N", 0.8333, 0.5, 0.3643], ["N", 0.0, 0.8333, 0.3643], ["N", 1.0, 0.3333, 0.3643], ["H", 0.3333, 1.0, 0.3425], ["H", 0.1667, 0.1667, 0.3425], ["H", 0.3333, 0.5, 0.3425], ["H", 0.5, 0.8333, 0.3425], ["H", 0.6667, 0.6667, 0.3425], ["H", 0.6667, 0.1667, 0.3425], ["H", 0.8333, 0.5, 0.3425], ["H", 0.0, 0.8333, 0.3425], ["H", 1.0, 0.3333, 0.3425], ["Ga", 0.0001, 0.5013, 0.9977], ["Ga", 0.1686, 0.834, 0.0056], ["Ga", 0.0044, 0.0006, 0.0029], ["Ga", 0.1666, 0.3338, 0.0001], ["Ga", 0.3412, 0.6765, 0.9993], ["Ga", 0.3399, 0.1758, 0.9949], ["Ga", 0.5005, 0.5043, 0.0012], ["Ga", 0.6724, 0.837, 0.0009], ["Ga", 0.5051, 0.9984, 0.9957], ["Ga", 0.6721, 0.3327, 0.9983], ["Ga", 0.8294, 0.6587, 0.9992], ["Ga", 0.8363, 0.1667, 0.0033], ["N", 0.1701, 0.6681, 0.0133], ["N", 0.3385, 0.0042, 0.0102], ["N", 0.1748, 0.17, 0.0135], ["N", 0.3302, 0.5035, 0.0137], ["N", 0.5055, 0.8395, 0.0139], ["N", 0.5054, 0.3367, 0.0122], ["N", 0.6693, 0.6682, 0.0145], ["N", 0.8374, 0.0008, 0.0156], ["N", 0.6651, 0.1627, 0.0134], ["N", 0.8354, 0.4977, 0.0138], ["N", 0.9997, 0.8296, 0.0139], ["N", 0.0018, 0.3367, 0.0141], ["Ga", 0.1669, 0.6647, 0.0556], ["Ga", 0.3368, 0.0032, 0.0547], ["Ga", 0.1692, 0.1683, 0.0551], ["Ga", 0.3326, 0.5005, 0.0553], ["Ga", 0.5009, 0.835, 0.0552], ["Ga", 0.5012, 0.3339, 0.0544], ["Ga", 0.6671, 0.6668, 0.0556], ["Ga", 0.833, 0.9996, 0.0565], ["Ga", 0.6654, 0.1657, 0.0551], ["Ga", 0.8334, 0.4991, 0.055], ["Ga", 0.9982, 0.832, 0.0561], ["Ga", 0.0008, 0.3347, 0.0555], ["N", 0.0, 0.5, 0.0693], ["N", 0.1667, 0.8333, 0.0693], ["N", 0.0, 0.0, 0.0693], ["N", 0.1667, 0.3333, 0.0693], ["N", 0.3333, 0.6667, 0.0693], ["N", 0.3333, 0.1667, 0.0693], ["N", 0.5, 0.5, 0.0693], ["N", 0.6667, 0.8333, 0.0693], ["N", 0.5, 0.0, 0.0693], ["N", 0.6667, 0.3333, 0.0693], ["N", 0.8333, 0.6667, 0.0693], ["N", 0.8333, 0.1667, 0.0693], ["Ga", 0.0, 0.5, 0.1111], ["Ga", 0.1667, 0.8333, 0.1111], ["Ga", 0.0, 0.0, 0.1111], ["Ga", 0.1667, 0.3333, 0.1111], ["Ga", 0.3333, 0.6667, 0.1111], ["Ga", 0.3333, 0.1667, 0.1111], ["Ga", 0.5, 0.5, 0.1111], ["Ga", 0.6667, 0.8333, 0.1111], ["Ga", 0.5, 0.0, 0.1111], ["Ga", 0.6667, 0.3333, 0.1111], ["Ga", 0.8333, 0.6667, 0.1111], ["Ga", 0.8333, 0.1667, 0.1111], ["N", 0.1667, 0.6667, 0.1248], ["N", 0.3333, 1.0, 0.1248], ["N", 0.1667, 0.1667, 0.1248], ["N", 0.3333, 0.5, 0.1248], ["N", 0.5, 0.8333, 0.1248], ["N", 0.5, 0.3333, 0.1248], ["N", 0.6667, 0.6667, 0.1248], ["N", 0.8333, 1.0, 0.1248], ["N", 0.6667, 0.1667, 0.1248], ["N", 0.8333, 0.5, 0.1248], ["N", 0.0, 0.8333, 0.1248], ["N", 1.0, 0.3333, 0.1248], ["Ga", 0.1667, 0.6667, 0.1667], ["Ga", 0.3333, 1.0, 0.1667], ["Ga", 0.1667, 0.1667, 0.1667], ["Ga", 0.3333, 0.5, 0.1667], ["Ga", 0.5, 0.8333, 0.1667], ["Ga", 0.5, 0.3333, 0.1667], ["Ga", 0.6667, 0.6667, 0.1667], ["Ga", 0.8333, 1.0, 0.1667], ["Ga", 0.6667, 0.1667, 0.1667], ["Ga", 0.8333, 0.5, 0.1667], ["Ga", 0.0, 0.8333, 0.1667], ["Ga", 1.0, 0.3333, 0.1667], ["N", 0.0, 0.5, 0.1804], ["N", 0.1667, 0.8333, 0.1804], ["N", 0.0, 0.0, 0.1804], ["N", 0.1667, 0.3333, 0.1804], ["N", 0.3333, 0.6667, 0.1804], ["N", 0.3333, 0.1667, 0.1804], ["N", 0.5, 0.5, 0.1804], ["N", 0.6667, 0.8333, 0.1804], ["N", 0.5, 0.0, 0.1804], ["N", 0.6667, 0.3333, 0.1804], ["N", 0.8333, 0.6667, 0.1804], ["N", 0.8333, 0.1667, 0.1804], ["Ga", 0.0, 0.5, 0.2223], ["Ga", 0.1667, 0.8333, 0.2223], ["Ga", 0.0, 0.0, 0.2223], ["Ga", 0.1667, 0.3333, 0.2223], ["Ga", 0.3333, 0.6667, 0.2223], ["Ga", 0.3333, 0.1667, 0.2223], ["Ga", 0.5, 0.5, 0.2223], ["Ga", 0.6667, 0.8333, 0.2223], ["Ga", 0.5, 0.0, 0.2223], ["Ga", 0.6667, 0.3333, 0.2223], ["Ga", 0.8333, 0.6667, 0.2223], ["Ga", 0.8333, 0.1667, 0.2223], ["N", 0.1667, 0.6667, 0.2359], ["N", 0.3333, 1.0, 0.2359], ["N", 0.1667, 0.1667, 0.2359], ["N", 0.3333, 0.5, 0.2359], ["N", 0.5, 0.8333, 0.2359], ["N", 0.5, 0.3333, 0.2359], ["N", 0.6667, 0.6667, 0.2359], ["N", 0.8333, 1.0, 0.2359], ["N", 0.6667, 0.1667, 0.2359], ["N", 0.8333, 0.5, 0.2359], ["N", 0.0, 0.8333, 0.2359], ["N", 1.0, 0.3333, 0.2359], ["H", 0.3333, 1.0, 0.2578], ["H", 0.1667, 0.1667, 0.2578], ["H", 0.3333, 0.5, 0.2578], ["H", 0.5, 0.8333, 0.2578], ["H", 0.6667, 0.6667, 0.2578], ["H", 0.6667, 0.1667, 0.2578], ["H", 0.8333, 0.5, 0.2578], ["H", 0.0, 0.8333, 0.2578], ["H", 1.0, 0.3333, 0.2578], ["O", 0.1918, 0.817, 0.6376], ["Sm", 0.9994, 0.478, 0.722], ["Sm", 0.5694, 0.706, 0.8746], ["O", 0.7024, 0.8894, 0.7884], ["O", 0.0189, 0.5189, 0.9593], ["Sm", 0.2556, 0.3836, 0.8554], ["Al", 0.2467, 0.3054, 0.7145], ["O", 0.2003, 0.0452, 0.9031], ["O", 0.7801, 0.7868, 0.8502], ["O", 0.67, 0.8283, 0.962], ["Al", 0.105, 0.1274, 0.8939], ["Sm", 0.8857, 0.2131, 0.8795], ["Sm", 0.3492, 0.1093, 0.7402], ["O", 0.707, 0.0379, 0.8483], ["O", 0.9859, 0.6551, 0.7435], ["Al", 0.3671, 0.2799, 0.8054], ["Al", 0.957, 0.348, 0.6518], ["O", 0.674, 0.8589, 0.6373], ["Al", 0.5261, 0.6839, 0.9457], ["O", 0.4109, 0.8889, 0.8372], ["Sm", 0.851, 0.818, 0.9337], ["O", 0.3671, 0.0033, 0.6965], ["O", 0.0702, 0.4554, 0.7855], ["O", 0.5032, 0.9929, 0.6384], ["O", 0.9767, 0.7413, 0.9106], ["O", 0.9895, 0.5136, 0.6375], ["O", 0.1376, 0.3857, 0.6397], ["O", 0.1748, 0.5936, 0.6806], ["O", 0.4755, 0.4743, 0.8745], ["O", 0.5505, 0.3714, 0.809], ["Al", 0.4078, 0.813, 0.9238], ["O", 0.1276, 0.8535, 0.8615], ["O", 0.3132, 0.18, 0.6402], ["O", 0.992, 0.4225, 0.9013], ["O", 0.1271, 0.338, 0.7328], ["O", 0.0345, 0.123, 0.8602], ["O", 0.4708, 0.5255, 0.9637], ["Sm", 0.3983, 0.8296, 0.7187], ["O", 0.3759, 0.7214, 0.9603], ["Al", 0.9636, 0.1909, 0.7449], ["Al", 0.9956, 0.4645, 0.819], ["O", 0.0301, 0.7473, 0.681], ["O", 0.7002, 0.3071, 0.9605], ["O", 0.9484, 0.7248, 0.7977], ["Al", 0.6812, 0.1772, 0.7495], ["O", 0.5176, 0.3305, 0.6817], ["Sm", 0.8524, 0.9774, 0.8232], ["O", 0.3832, 0.3579, 0.7402], ["O", 0.86, 0.2698, 0.7455], ["O", 0.485, 0.1128, 0.8681], ["Al", 0.8558, 0.7038, 0.6772], ["Al", 0.3017, 0.7033, 0.8311], ["O", 0.3028, 0.1147, 0.7905], ["Al", 0.2634, 0.5228, 0.6621], ["Sm", 0.3284, 0.5385, 0.761], ["Sm", 0.5328, 0.9354, 0.79], ["O", 0.1181, 0.6378, 0.829], ["O", 0.5309, 0.0118, 0.9546], ["Al", 0.6903, 0.3535, 0.796], ["O", 0.5274, 0.8941, 0.8951], ["Al", 0.1414, 0.8619, 0.899], ["O", 0.3088, 0.4105, 0.6819], ["O", 0.8211, 0.642, 0.9608], ["Al", 0.6628, 0.4642, 0.6566], ["Sm", 0.5927, 0.1588, 0.6775], ["O", 0.8228, 0.4257, 0.8225], ["Al", 0.9891, 0.145, 0.95], ["Sm", 0.426, 0.4042, 0.9229], ["Sm", 0.2938, 0.0219, 0.8371], ["Sm", 0.8419, 0.0094, 0.6722], ["Al", 0.5439, 0.9917, 0.8643], ["O", 0.7591, 0.531, 0.6894], ["O", 0.3346, 0.2374, 0.8428], ["O", 0.0257, 0.3332, 0.834], ["Sm", 0.1621, 0.4892, 0.931], ["O", 0.0028, 0.992, 0.6429], ["O", 0.5889, 0.9279, 0.685], ["O", 0.5842, 0.2284, 0.7279], ["O", 0.2044, 0.3109, 0.902], ["Sm", 0.1827, 0.9849, 0.6699], ["O", 0.3808, 0.6772, 0.6416], ["Al", 0.5263, 0.8546, 0.6511], ["O", 0.6073, 0.9953, 0.7437], ["O", 0.6341, 0.1792, 0.7862], ["Sm", 0.1519, 0.7207, 0.7762], ["O", 0.6346, 0.6689, 0.9181], ["O", 0.7926, 0.5124, 0.8768], ["O", 0.3644, 0.1998, 0.9563], ["O", 0.2655, 0.3657, 0.8018], ["O", 0.4896, 0.6935, 0.7329], ["O", 0.9951, 0.0022, 0.9642], ["O", 0.5124, 0.4743, 0.6394], ["O", 0.5652, 0.3327, 0.9101], ["Sm", 0.8349, 0.4885, 0.923], ["O", 0.3944, 0.6409, 0.9154], ["Al", 0.3902, 0.3329, 0.6608], ["O", 0.2781, 0.8537, 0.9167], ["Sm", 0.9162, 0.6835, 0.8466], ["O", 0.337, 0.9129, 0.759], ["O", 0.8979, 0.0582, 0.7203], ["O", 0.7509, 0.4512, 0.7651], ["O", 0.3542, 0.6165, 0.8531], ["O", 0.8017, 0.8099, 0.692], ["Al", 0.0839, 0.3114, 0.7986], ["Al", 0.0959, 0.6671, 0.6585], ["Al", 0.7041, 0.1603, 0.9465], ["O", 0.8846, 0.318, 0.6853], ["O", 0.7137, 0.1837, 0.9102], ["O", 0.2077, 0.1377, 0.7055], ["O", 0.842, 0.1519, 0.9632], ["O", 0.8519, 0.1809, 0.6373], ["O", 0.1335, 0.3073, 0.9606], ["Al", 0.8543, 0.6382, 0.7668], ["O", 0.2172, 0.6316, 0.7394], ["O", 0.7306, 0.6665, 0.7511], ["Sm", 0.5849, 0.3576, 0.8613], ["O", 0.7985, 0.6354, 0.6408], ["Sm", 0.6151, 0.4584, 0.7276], ["Sm", 0.4374, 0.1092, 0.9214], ["Sm", 0.7183, 0.8511, 0.7378], ["O", 0.6712, 0.3265, 0.639], ["O", 0.9855, 0.1533, 0.7816], ["O", 0.9516, 0.0864, 0.9145], ["O", 0.3504, 0.7038, 0.7951]]}, "definitions": "The barrier for holes is the channel's valence edge less the insulator's, and that for electrons is the insulator's conduction edge less the channel's. By our own rule, the glass's valence edge passes over one filled level for every 20 anions, which in oxides usually puts it 0.2 to 0.7 eV under the highest, and with nitrogen can put it further. Its conduction edge passes over up to as many empty levels that are spread over fewer than ten atoms.", "run_times": ["r²SCAN and HSE06 on the channel's crystal in our DFT code (4 atoms): 11 s on 16 vCPUs (Intel Xeon).", "melt, quench and vibrations of the glass with PET-MAD, 6 runs (105 atoms): 2,243 to 2,611 s each on 4 vCPUs (AMD EPYC).", "r²SCAN relaxation of the glass in our DFT code, 6 runs (105 atoms): 200 to 678 s each on 16 vCPUs (AMD EPYC, Intel Xeon).", "levels of the glass in our DFT code, once with HSE06 and twice with dielectric-dependent PBE0, 6 runs (105 atoms): 163 to 250 s each on 16 vCPUs (AMD EPYC).", "melt and quench of the insulator on the channel with PET-MAD, 10 runs (292 atoms): 1,273 to 4,472 s each on 16 vCPUs (AMD EPYC).", "r²SCAN relaxation of the stack in our DFT code, 10 runs (382 atoms): 460 to 1,142 s each on 16 vCPUs (AMD EPYC, Intel Xeon)."]}